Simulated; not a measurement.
{"formula": "CuGa3As2Se2", "space_group": "P-4m2", "property": "self-trapping of a carrier as a small polaron", "of": {"carrier": "electron"}, "method": {"name": "r²SCAN supercell at one k-point, searched from several distortions in PBEsol, with the carrier's self-interaction avoided by taking its energy from an orbital of the distorted, neutral cell and its forces from a run with a twentieth of it", "program": "VASP 6.6.1, with our DFT code for the permittivities", "known_error": "In 34 cases in oxides and halides, of which only three were free holes, it agreed with measurement on whether a carrier traps itself."}, "notes": ["A starting distortion around a single atom was calculated for Ga, and for no other element.", "Only a few of the crystal's bonds and sites were distorted, so a trap elsewhere isn't ruled out.", "The remaining notes are on the crystal's structure and ground state.", "r²SCAN puts Cu's and Ag's filled d levels too high, so such a compound's gap is typically 0.6 to 1.1 eV too narrow, and can close."], "values": {"trapping_energy_eV": 0.0}, "structure": {"cell": {"a": 3.976, "c": 11.282}, "sites": [["Cu", "1a", 0, 0, 0], ["Ga", "1d", 0, 0, 0.5], ["Ga", "2f", 0.5, 0.5, 0.2484], ["As", "2g", 0, 0.5, 0.3737], ["Se", "2g", 0, 0.5, 0.8801]], "relaxed_in": "r²SCAN", "starting_structure": "a calculated one, made by putting other elements into a structure from the Materials Project or the Crystallography Open Database and relaxing it with the learned potential PET-OMat"}, "ground_state": {"method": "r²SCAN", "program": "our DFT code", "energy_above_hull_meV_per_atom": 9, "magnetic_order": "none"}, "notes_on_the_results": {"notes": ["The supercell has 64 atoms, and its images lie 11.2 Å apart. In that cell, at one mean-value k-point, away from Γ, VASP relaxed three starting distortions with PBEsol, in which none bound the electron, and then the likeliest of them with r²SCAN. In r²SCAN, at that k-point, the undistorted cell's lowest empty orbital is 56% on Ga, 23% on Se, 16% on As and 6% on Cu, counting only what lies within spheres about the atoms, which would miss much of it if it is s-like.", "No self-trapped electron was found. From the likeliest starting structure it spread too far to count as localised in both functionals, even when the forces that it exerts on the atoms were artificially increased. So the trapping energy is given as 0. A large polaron, wider than the cell, isn't ruled out."]}, "run_times": {"this_property": ["Our DFT code, r²SCAN single point (8 atoms, 50 k-points): 9 s on 4 vCPUs (AMD EPYC).", "Our DFT code, r²SCAN DFPT permittivity and Born charges with their ground state (8 atoms, 50 k-points): 4.5 min on 4 vCPUs (AMD EPYC).", "Our DFT code, r²SCAN DFPT Γ-point phonons with their ground state (8 atoms, 50 k-points): 24 min on 4 vCPUs (AMD EPYC)."]}}